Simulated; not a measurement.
{"formula": "Cu2ZnSiSe2S2", "space_group": "C2", "property": "point defect", "of": {"defect": "Sm on Cu's site"}, "method": {"name": "r²SCAN supercell at one k-point, searched from several starting structures in PBEsol, corrected for its size, and set against HSE06's band edges, with the 4f electrons of Sm held in the core, as many as Sm³⁺ has", "program": "VASP 6.6.1, with our DFT code for the band edges and the permittivity, and pydefect 0.10.1 for the correction", "known_error": "This sort of defect wasn't checked systematically, but donors' levels deeper than 0.1 eV were 0.4 eV from measured ones on average, and anion vacancies' 0.6 eV; any level at which the 4f shell of Sm gains or loses an electron is missing, and so is any charge that needs one; formation energies were 0.5 eV off for Schottky and Frenkel pairs, nearly all in halides, and a like calculation of neutral oxygen vacancies was 0.8 eV off."}, "notes": ["Charges from +2 to −4 were calculated, in a supercell of 48 atoms whose images lie 10.1 Å apart. There, at one mean-value k-point, away from Γ, VASP relaxed 29 defect structures with PBEsol, and then, with r²SCAN, the best at each charge that the defect held. A relaxation stops, often at its first step in the second functional, once it is predicted to gain under 4 meV more in the first or 8 meV in the second, and that gain is counted. One that runs out of steps may have up to 50 meV left. The size correction (after Kumagai and Oba) uses a static permittivity of 9.2 to 10.2 by axis.", "The remaining notes are on the crystal's structure and ground state.", "r²SCAN puts Cu's and Ag's filled d levels too high, so such a compound's gap is typically 0.6 to 1.1 eV too narrow, and can close."], "caution": "Some of these results are doubtful; see the notes after them.", "values": {"stable_charges": null, "transition_levels": null, "formation_energy_with_fermi_level_at_valence_band_top_eV": null, "formation_energy_with_fermi_level_in_mid_gap_eV": null}, "structure": {"cell": {"a": 12.006, "b": 5.363, "c": 5.373, "beta": 116.04}, "sites": [["Cu", "4c", 0.2502, 0, 0.2811], ["Zn", "2a", 0, 0.4911, 0], ["Si", "2b", 0, 0.0148, 0.5], ["Se", "4c", 0.1277, 0.7682, 0.8631], ["S", "4c", 0.1204, 0.2381, 0.3859]], "relaxed_in": "r²SCAN", "starting_structure": "a calculated one from the Open Quantum Materials Database"}, "ground_state": {"method": "r²SCAN", "program": "our DFT code", "energy_above_hull_meV_per_atom": 10, "magnetic_order": "none"}, "notes_on_the_results": {"notes": ["The band edges are HSE06's, by our DFT code, 2.1 eV apart. Aligned by the mean electrostatic potential, HSE06's valence-band top lies 0.66 eV below r²SCAN's, and its conduction-band bottom 0.15 eV above r²SCAN's, whose gap is 1.25 eV with the supercell's settings. Unless it is said below, a deep level stays put while those edges move, so its depth changes by that edge's shift.", "The defect's levels aren't settled, since at a charge of −3 and −4 the whole cell rearranged. Started from the same rearrangement, the perfect supercell gains nothing that matters in PBEsol, so the rearrangement is the defect's own, and reaches too far for this cell.", "The study goes on without counting those runs of the defect, so none of the numbers below is settled. That leaves no calculated state at a charge of −3 and −4, though one there may be stable. It may lie far lower, so any formation energy below may be far too high, and any charge beyond those that were calculated is a guess. As the Fermi level rises through the gap, the defect's charge goes from +2 to 0. (+2/0) lies 1.32 eV above the valence-band top and 0.73 eV below the conduction-band bottom. It takes more than one electron at once (negative U), and there the charge +1 lies 0.26 eV higher.", "At a charge of +2, it has 2 S at 2.62 Å, 2 Se at 2.70 to 2.90 Å and 1 Cu at 3.07 Å, where Cu had 2 S at 2.27 Å and 2 Se at 2.42 Å, and lies 0.6 Å off the site. At a charge of 0, it has 2 S at 2.62 to 2.93 Å, 3 Se at 2.87 to 2.92 Å, 1 Zn at 2.90 Å and 1 Cu at 2.91 Å, where Cu had 2 S at 2.27 Å and 2 Se at 2.42 Å (of which 1 Se is now 4.37 Å away), and lies 2.0 Å off the site, and one Zn atom has moved 1.7 Å off its site.", "Formation energy, not settled: 3.72 eV with the Fermi level in mid-gap (1.66 eV at the valence-band top and 4.31 eV at the conduction-band bottom), under the conditions of growth that favour the defect most, with chemical potentials, counted from the elements at 0 K, of −4.77 eV for Sm and −0.02 eV for Cu, in equilibrium with solid Cu₄Si from our own calculations, solid ZnSe from the Materials Project, solid Cu₃SiSe₄ from OQMD, solid Cu₂ZnSiS₄ from the Materials Project, solid SiSe₂ (structure by analogy) and solid Sm₃CuSiS₇ from the Materials Project. The competing phases have Sm only as trivalent, so a real phase with another valence could raise the defect's least cost. These energies put the crystal 10 meV per atom above its competing phases of other formulas, which is within the functional's error, so it is taken as level with them, which narrows the chemical potentials' range or fixes them.", "At a charge of 0 the defect can capture a hole from the valence-band top, which frees 1.06 eV. Its luminescence isn't settled, since with the atoms held the charge of +1 didn't stay on the defect, so these numbers are only for information. The atoms then rearrange, by 27.9 amu^½ Å in mass-weighted distance, and give 0.63 eV to phonons, so the emission peaks at 0.43 eV. An atom moves by 1.5 Å or more, so that distance is too long if a like site lies nearer. By the forces that set off that motion, the phonons' mean energy is 12 meV, and so the Huang–Rhys factor is 51. That makes the band 0.21 eV wide at half its height in the cold, and 0.43 eV at 300 K. The two states' parabolas cross 0.07 eV up, which is the classical barrier to capture without light. Any error in HSE06's gap passes into these energies. This capture is at the level (+1/0), 1.06 eV above the valence-band top and 0.99 eV below the conduction-band bottom. That isn't among the levels above, since the state at a charge of +1 misses being stable by 0.26 eV where it comes nearest. In that state, with one unpaired electron and 55% of the atoms' spin on one Sm, it has 2 S at 2.60 to 2.65 Å and 2 Se at 2.74 to 2.79 Å, where Cu had 2 S at 2.27 Å and 2 Se at 2.42 Å, and lies 0.4 Å off the site.", "At a charge of −2, −3 and −4 at least one starting structure didn't settle, or rearranged the whole cell, and is left out. The 4f electrons of Sm are held in the core, so any band edge, level or trapping that they would bring is left out.", "These further numbers aren't settled. States at a charge of −3 and −4 aren't counted, since the whole cell rearranged. If they are counted, then by r²SCAN's own states, at +2, +1, 0, −1, −2, −3 and −4, the uncounted state at a charge of −3 misses being stable by 0.73 eV, and the uncounted state at a charge of −4 misses being stable by 1.25 eV.", "At a charge of 0 it has moved so far that it is really an interstitial beside a vacancy. Only the nearest neighbours are listed, so longer bonds may be left out."]}, "run_times": {"this_property": ["Our DFT code, r²SCAN single point (8 atoms, 60 k-points): 18 s on 4 vCPUs (AMD EPYC 7R13).", "Our DFT code, HSE06 single point with band energies (8 atoms, 5×5×5 k-mesh, bands at 2 k-points): 68 s on 16 vCPUs (AMD EPYC).", "Our DFT code, r²SCAN single point with band energies (8 atoms, 128 k-points, bands at 4 k-points): 18 s on 4 vCPUs (Intel Xeon 6975P-C).", "Our DFT code, r²SCAN DFPT Γ-point phonons, permittivity and Born charges with their ground state (8 atoms, 128 k-points, further k-points of its own for the field's response): 6 s on one H100 GPU.", "pydefect, finite-size charge corrections, 41 runs: 1 to 3 s each on 4 vCPUs, summing to 83 s.", "Its runs, timed or not, include those on the perfect crystal, and any on an element, but not those behind its hull of competing phases."]}}